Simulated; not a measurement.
{"material": "Au on BAs(110)", "family": "semiconductors under one contact", "design": {"semiconductor": "BAs", "face": "(110)", "contact": "Au"}, "name": "Au on BAs(110)", "semiconductor": "BAs", "semiconductor_face": "(110)", "contact": "Au", "contact_structure": "fcc", "contact_space_group": "Fm-3m", "spin": "none, so any magnetic order is left out", "terminating_element": null, "segregated_element": null, "method": "Periodic cells of alternating semiconductor and contact, each with two interfaces and its own orientation of the contact, which takes the strain. The learned potential PET-MAD chose each cell's endings and arrangement. Our DFT code then relaxed all but the semiconductor's middle in r²SCAN (PAW, 480 eV). A barrier joins r²SCAN's Fermi level to the bulk's HSE06 band edges through the electrostatic potential in that middle, with spin–orbit coupling in the valence edge. It and the interface energy are means of the cell's two interfaces. The interface energy is against the bulk semiconductor and the strained contact, whose strain energy is the learned potential's, at the chemical potentials given, and against the pure element for any added atoms. A relaxation has settled once its forces are under 0.12 eV/Å and the next step promises under 0.03 eV, or once they are under 0.35 eV/Å and two steps have gained under 0.03 eV.", "check_against_measurements": {"summary": "The calculated electron barriers were compared with 84 published values, for cleanly laid metals and a few silicides on 16 semiconductors, and their difference between two semiconductors under one contact was 0.42 eV off (root mean square), or 0.38 eV without two partly finished cases. Diamond, SiC, GaN and ZnO were then set aside, as their barriers had been 0.6 to 1.2 eV off in separate checks of changing the contact, and on the other eleven it was 0.30 eV off, against 0.58 eV for predicting none, with barriers that were 0.16 eV too low on average, and nearly 0.4 eV on ZnS, ZnTe and CdTe. The difference between two contacts on one III–V crystal was worse than predicting none, and so was that between two nitrides or other such compounds on Si or Ge. On Ge, counting a later comparison, six of the seven contacts that were calculated under 0.35 eV measure 0.49 to 0.60. The ordered alloys, InAs, GaSb, AlSb, AlP, BP, BAs, BeTe, CdSe, the polar faces of CdS, compound contacts on any of these but Si and Ge, hole barriers, interface energies and the effect of changing the face are unchecked.", "properties": {"electron barrier": {"bar": "missed, with an error in a change of 0.42 eV, against a bar of 0.40 and 1.50 for predicting no change, once two partly finished cases are counted", "least_change_taken_as_resolved": "0.45 eV"}}, "failed": {"a barrier's change between two contacts on one III–V crystal": "an error in a change of 0.22 eV, against a bar of 0.40 and 0.17 for predicting no change", "a barrier's change between two nitrides or other such compounds on Si or Ge": "an error in a change of 0.36 eV, against a bar of 0.40 and 0.26 for predicting no change"}}, "notes": ["arsenic's chemical potential is against its layers as r²SCAN relaxed them, which lie much further apart than in grey arsenic", "every interface is clean and at 0 K; the search lets the outer 3 to 4 Å of each crystal mix, which for a reactive metal can take up most or all of the contact, as that may be only 11 Å thick", "the search is short and can miss the lowest arrangement, and the barriers have no image lowering or band bending", "the k-mesh is shifted to leave out the zone's centre, so states at a band's very edge aren't sampled; a negative barrier means that the Fermi level lies in the band, and its size is rough", "VASP supplied the band edges' small steps from the k-mesh to the true extrema, and the spin–orbit shift"], "caution": "Some of these results are doubtful; see the notes after them.", "electron_barrier_eV": 1.3, "hole_barrier_eV": 0.46, "hse06_band_gap_eV": 1.76, "interface_energy_J_per_m2": 1.22, "values_are": "means over the cells", "cells_without_a_result": 0, "barrier_standard_error_eV": 0.1, "barrier_standard_error_is": "from the 0.14 eV by which such a contact's cells usually scatter", "chemical_potentials_against_the_elements_eV": {"B": -0.1, "As": -0.1, "Au": 0.0}, "cells": [{"contact_face": "(110)", "contact_strains_percent": [0.5, 0.5], "area_angstrom2": 48.6, "formula": "As35Au35B29", "electron_barrier_eV": 1.25, "hole_barrier_eV": 0.51, "interface_energy_J_per_m2": 1.29, "rough_electron_barriers_at_the_semiconductors_upper_and_lower_faces_from_the_field_in_its_middle_eV": [1.16, 1.34], "depth_of_the_deepest_atom_whose_bonding_differs_from_the_bulks_angstrom": 3.4, "k_mesh": [4, 4, 1], "largest_force_eV_per_angstrom": 0.084, "relaxation_settled": true, "thickest_mixed_layer_angstrom": 0.0, "contact_atoms": 35, "contact_atoms_over_3.6_angstrom_from_the_semiconductors": 21, "structure_from_the_learned_potential": {"lattice_angstrom": [[3.384, 4.786, 0.0], [-6.769, 4.786, 0.0], [-3.596, 0.19, 32.477]], "species": ["Au", "Au", "Au", "Au", "Au", "Au", "Au", "Au", "Au", "Au", "Au", "As", "As", "As", "B", "As", "B", "As", "B", "As", "B", "B", "As", "B", "As", "B", "As", "B", "As", "B", "As", "B", "As", "B", "As", "B", "As", "B", "As", "B", "As", "B", "As", "B", "As", "B", "As", "B", "As", "B", "As", "B", "As", "B", "As", "B", "As", "B", "As", "B", "As", "B", "As", "B", "As", "B", "As", "As", "B", "As", "B", "As", "As", "As", "As", "Au", "Au", "Au", "Au", "Au", "Au", "Au", "Au", "Au", "Au", "Au", "Au", "Au", "Au", "Au", "Au", "Au", "Au", "Au", "Au", "Au", "Au", "Au", "Au"], "cartesian_positions_angstrom": [[0.049, 0.098, -13.329], [1.743, 2.52, -13.297], [-1.686, 4.971, -13.219], [-3.431, 2.565, -13.197], [-0.882, 2.46, -11.966], [0.807, 4.913, -11.874], [-4.099, 5.016, -11.776], [-1.681, 6.843, -11.005], [-3.278, 9.239, -10.616], [1.528, 2.55, -10.508], [-2.711, 3.416, -10.072], [0.042, 4.618, -8.88], [-1.842, 6.135, -8.588], [-1.587, 1.474, -8.543], [0.001, 0.12, -8.482], [-5.029, 5.958, -8.465], [-3.346, 4.762, -8.452], [-3.409, 8.415, -6.836], [-1.696, 7.226, -6.806], [-3.378, 3.605, -6.762], [-5.047, 7.161, -6.756], [-1.711, 2.395, -6.71], [0.015, 3.523, -6.678], [-3.385, 4.789, -5.065], [-1.703, 6.0, -5.106], [0.005, -0.0, -5.088], [-5.065, 5.978, -5.066], [-0.001, 4.806, -5.069], [-1.687, 1.188, -5.061], [-1.692, 7.18, -3.384], [-3.384, 3.59, -3.384], [-5.077, 7.18, -3.384], [-3.384, 8.376, -3.384], [-1.692, 2.393, -3.384], [0.0, 3.59, -3.384], [-3.384, 4.786, -1.692], [-1.692, 5.983, -1.692], [-6.769, 4.786, -1.692], [-5.077, 5.983, -1.692], [0.0, 4.786, -1.692], [-1.692, 1.197, -1.692], [-1.692, 7.18, 0.0], [-3.384, 3.59, 0.0], [1.692, 2.393, 0.0], [-3.384, 8.376, 0.0], [-1.692, 2.393, 0.0], [0.0, 3.59, 0.0], [-3.384, 4.786, 1.692], [-1.692, 5.983, 1.692], [0.0, 0.0, 1.692], [-5.077, 5.983, 1.692], [0.0, 4.786, 1.692], [1.692, 5.983, 1.692], [-1.692, 7.18, 3.384], [-3.384, 3.59, 3.384], [-5.077, 7.18, 3.384], [-3.384, 8.376, 3.384], [-1.692, 2.393, 3.384], [0.0, 3.59, 3.384], [-3.382, 4.8, 5.082], [-1.688, 5.986, 5.124], [-0.01, -0.007, 5.041], [-5.072, 5.976, 5.046], [0.007, 4.806, 5.085], [-1.692, 1.196, 5.07], [-1.697, 2.419, 6.728], [-3.385, 8.386, 6.735], [-3.387, 3.561, 6.74], [1.552, 2.333, 6.745], [-0.021, 3.629, 6.789], [-1.709, 7.213, 6.824], [-5.939, 5.633, 8.174], [-1.47, 1.456, 8.528], [-1.928, 6.583, 8.845], [-3.149, 4.516, 9.064], [0.653, 4.219, 9.245], [-3.55, 7.728, 10.412], [-1.62, 3.068, 10.432], [-5.181, 5.236, 10.53], [-0.482, 6.249, 10.935], [2.31, 5.235, 11.778], [0.742, 2.855, 11.843], [-2.772, 5.122, 12.051], [-1.915, 2.732, 13.289], [-3.563, 7.559, 13.309], [-5.302, 5.118, 13.298], [-0.19, 5.149, 13.39], [2.34, 5.145, 14.788], [-1.059, 7.543, 14.722], [0.63, 2.748, 14.813], [-2.754, 5.145, 14.852], [-3.612, 7.544, 16.262], [-0.201, 5.135, 16.272], [-5.302, 5.148, 16.242], [-1.903, 2.735, 16.256], [-2.762, 5.138, 17.719], [0.657, 2.727, 17.8], [-1.094, 7.55, 17.656], [2.357, 5.127, 17.753]]}, "structure_relaxed_in_r2scan": {"lattice_angstrom": [[3.384, 4.786, 0.0], [-6.769, 4.786, 0.0], [-3.634, 0.236, 32.365]], "species": ["Au", "Au", "Au", "Au", "Au", "Au", "Au", "Au", "Au", "Au", "Au", "As", "As", "As", "B", "As", "B", "As", "B", "As", "B", "B", "As", "B", "As", "B", "As", "B", "As", "B", "As", "B", "As", "B", "As", "B", "As", "B", "As", "B", "As", "B", "As", "B", "As", "B", "As", "B", "As", "B", "As", "B", "As", "B", "As", "B", "As", "B", "As", "B", "As", "B", "As", "B", "As", "B", "As", "As", "B", "As", "B", "As", "As", "As", "As", "Au", "Au", "Au", "Au", "Au", "Au", "Au", "Au", "Au", "Au", "Au", "Au", "Au", "Au", "Au", "Au", "Au", "Au", "Au", "Au", "Au", "Au", "Au", "Au"], "cartesian_positions_angstrom": [[0.077, 0.077, -13.298], [1.746, 2.499, -13.289], [-1.655, 4.901, -13.178], [-3.392, 2.527, -13.143], [-0.87, 2.403, -11.9], [0.82, 4.863, -11.85], [-4.117, 5.009, -11.784], [-1.756, 6.753, -11.036], [-3.274, 9.194, -10.58], [1.56, 2.5, -10.504], [-2.801, 3.387, -10.091], [0.053, 4.62, -8.888], [-1.824, 6.114, -8.591], [-1.6, 1.487, -8.538], [-0.01, 0.15, -8.476], [-5.033, 5.948, -8.449], [-3.341, 4.76, -8.465], [-3.404, 8.423, -6.826], [-1.697, 7.229, -6.807], [-3.376, 3.606, -6.753], [-5.044, 7.174, -6.747], [-1.708, 2.406, -6.698], [0.017, 3.534, -6.678], [-3.384, 4.795, -5.066], [-1.7, 6.003, -5.108], [0.002, 0.003, -5.086], [-5.065, 5.981, -5.069], [-0.0, 4.809, -5.063], [-1.69, 1.191, -5.059], [-1.692, 7.18, -3.384], [-3.384, 3.59, -3.384], [-5.077, 7.18, -3.384], [-3.384, 8.376, -3.384], [-1.692, 2.393, -3.384], [0.0, 3.59, -3.384], [-3.384, 4.786, -1.692], [-1.692, 5.983, -1.692], [-6.769, 4.786, -1.692], [-5.077, 5.983, -1.692], [0.0, 4.786, -1.692], [-1.692, 1.197, -1.692], [-1.692, 7.18, 0.0], [-3.384, 3.59, 0.0], [1.692, 2.393, 0.0], [-3.384, 8.376, 0.0], [-1.692, 2.393, 0.0], [0.0, 3.59, 0.0], [-3.384, 4.786, 1.692], [-1.692, 5.983, 1.692], [0.0, 0.0, 1.692], [-5.077, 5.983, 1.692], [0.0, 4.786, 1.692], [1.692, 5.983, 1.692], [-1.692, 7.18, 3.384], [-3.384, 3.59, 3.384], [-5.077, 7.18, 3.384], [-3.384, 8.376, 3.384], [-1.692, 2.393, 3.384], [0.0, 3.59, 3.384], [-3.386, 4.804, 5.071], [-1.688, 5.982, 5.114], [-0.008, -0.004, 5.046], [-5.075, 5.981, 5.047], [0.011, 4.8, 5.082], [-1.684, 1.202, 5.064], [-1.688, 2.43, 6.723], [-3.379, 8.383, 6.751], [-3.386, 3.565, 6.733], [1.571, 2.353, 6.76], [-0.006, 3.646, 6.8], [-1.706, 7.202, 6.824], [-5.921, 5.644, 8.19], [-1.478, 1.458, 8.521], [-1.894, 6.557, 8.864], [-3.14, 4.5, 9.077], [0.732, 4.178, 9.288], [-3.521, 7.709, 10.436], [-1.609, 3.06, 10.451], [-5.19, 5.222, 10.553], [-0.487, 6.225, 10.979], [2.291, 5.2, 11.78], [0.746, 2.8, 11.873], [-2.81, 5.095, 12.066], [-1.933, 2.697, 13.272], [-3.569, 7.538, 13.309], [-5.336, 5.115, 13.338], [-0.202, 5.087, 13.401], [2.331, 5.123, 14.773], [-1.056, 7.52, 14.666], [0.624, 2.732, 14.817], [-2.758, 5.131, 14.839], [-3.613, 7.536, 16.228], [-0.203, 5.116, 16.246], [-5.305, 5.135, 16.217], [-1.913, 2.726, 16.207], [-2.764, 5.141, 17.673], [0.657, 2.72, 17.807], [-1.097, 7.542, 17.608], [2.358, 5.128, 17.709]]}}, {"contact_face": "(100)", "contact_strains_percent": [0.5, -5.2], "area_angstrom2": 48.6, "formula": "As33Au42B33", "electron_barrier_eV": 1.34, "hole_barrier_eV": 0.42, "interface_energy_J_per_m2": 1.16, "k_mesh": [4, 4, 1], "largest_force_eV_per_angstrom": 0.064, "relaxation_settled": true, "thickest_mixed_layer_angstrom": 0.0, "contact_atoms": 42, "contact_atoms_over_3.6_angstrom_from_the_semiconductors": 30, "structure_from_the_learned_potential": {"lattice_angstrom": [[3.384, 4.786, 0.0], [-6.769, 4.786, 0.0], [1.084, 1.526, 34.59]], "species": ["Au", "Au", "Au", "Au", "Au", "Au", "Au", "Au", "Au", "Au", "Au", "Au", "As", "As", "B", "B", "B", "As", "As", "As", "As", "B", "B", "B", "B", "As", "B", "As", "B", "As", "B", "As", "B", "As", "B", "As", "B", "As", "B", "As", "B", "As", "B", "As", "B", "As", "B", "As", "B", "As", "B", "As", "B", "As", "B", "As", "B", "As", "B", "As", "B", "As", "B", "As", "B", "As", "B", "B", "B", "As", "As", "As", "As", "B", "B", "B", "As", "As", "Au", "Au", "Au", "Au", "Au", "Au", "Au", "Au", "Au", "Au", "Au", "Au", "Au", "Au", "Au", "Au", "Au", "Au", "Au", "Au", "Au", "Au", "Au", "Au", "Au", "Au", "Au", "Au", "Au", "Au"], "cartesian_positions_angstrom": [[-2.836, 7.628, -13.004], [-2.163, 3.727, -12.987], [-0.486, 6.109, -12.979], [0.024, 2.042, -12.981], [-4.51, 5.204, -12.943], [1.688, 4.42, -12.858], [-1.85, 1.952, -10.82], [-4.957, 7.086, -10.74], [-1.747, 6.928, -10.604], [-3.239, 9.272, -10.594], [-0.204, 4.263, -10.541], [-3.313, 4.336, -10.492], [-5.058, 6.016, -8.449], [1.677, 5.952, -8.444], [0.019, 0.082, -8.414], [-0.01, 4.807, -8.398], [-3.384, 4.847, -8.365], [-1.682, 5.972, -8.347], [-3.374, 8.38, -6.802], [-0.002, 3.564, -6.79], [-3.384, 3.58, -6.774], [-1.697, 2.403, -6.766], [1.702, 2.424, -6.752], [-1.689, 7.213, -6.714], [-3.382, 4.787, -5.073], [-1.691, 5.983, -5.065], [0.002, 0.004, -5.087], [-5.072, 5.99, -5.083], [-0.001, 4.779, -5.084], [-1.694, 1.194, -5.084], [-1.692, 7.18, -3.384], [-3.384, 3.59, -3.384], [-5.077, 7.18, -3.384], [-3.384, 8.376, -3.384], [-1.692, 2.393, -3.384], [0.0, 3.59, -3.384], [-3.384, 4.786, -1.692], [-1.692, 5.983, -1.692], [-6.769, 4.786, -1.692], [-5.077, 5.983, -1.692], [0.0, 4.786, -1.692], [-1.692, 1.197, -1.692], [-1.692, 7.18, 0.0], [-3.384, 3.59, 0.0], [1.692, 2.393, 0.0], [-3.384, 8.376, 0.0], [-1.692, 2.393, 0.0], [0.0, 3.59, 0.0], [-3.384, 4.786, 1.692], [-1.692, 5.983, 1.692], [0.0, 0.0, 1.692], [-5.077, 5.983, 1.692], [0.0, 4.786, 1.692], [1.692, 5.983, 1.692], [-1.692, 7.18, 3.384], [-3.384, 3.59, 3.384], [-5.077, 7.18, 3.384], [-3.384, 8.376, 3.384], [-1.692, 2.393, 3.384], [0.0, 3.59, 3.384], [-3.386, 4.787, 5.088], [-1.691, 5.987, 5.084], [-0.005, -0.009, 5.084], [-5.082, 5.978, 5.083], [-0.001, 4.786, 5.073], [-1.695, 1.195, 5.064], [-1.695, 2.423, 6.714], [-1.69, 7.203, 6.756], [1.68, 2.398, 6.765], [-0.006, 3.578, 6.772], [-3.394, 8.346, 6.787], [-3.382, 3.587, 6.801], [1.692, 5.968, 8.348], [-0.009, 4.843, 8.366], [-0.02, 0.017, 8.393], [-3.375, 4.858, 8.415], [-5.101, 5.943, 8.44], [-1.686, 6.007, 8.456], [0.065, 4.32, 10.485], [-3.607, 9.056, 10.535], [-3.273, 4.469, 10.596], [-1.762, 2.138, 10.606], [-1.609, 7.068, 10.755], [-5.234, 6.728, 10.812], [-5.123, 4.361, 12.864], [-1.185, 5.119, 12.928], [-0.532, 1.258, 12.978], [-3.402, 6.764, 12.997], [1.176, 3.667, 12.99], [-2.895, 2.76, 13.005], [-3.655, 8.792, 15.147], [-1.439, 7.157, 15.137], [0.837, 5.582, 15.133], [-5.359, 6.376, 15.131], [-3.135, 4.762, 15.142], [-0.853, 3.199, 15.135], [-3.396, 6.769, 17.292], [-1.134, 5.18, 17.302], [1.123, 3.588, 17.295], [-5.091, 4.374, 17.308], [-2.829, 2.789, 17.291], [-0.568, 1.2, 17.291], [-3.106, 4.794, 19.453], [-0.843, 3.187, 19.46], [-5.387, 6.364, 19.452], [-1.415, 7.179, 19.46], [0.861, 5.602, 19.446], [-3.694, 8.757, 19.457]]}, "structure_relaxed_in_r2scan": {"lattice_angstrom": [[3.384, 4.786, 0.0], [-6.769, 4.786, 0.0], [1.05, 1.573, 34.371]], "species": ["Au", "Au", "Au", "Au", "Au", "Au", "Au", "Au", "Au", "Au", "Au", "Au", "As", "As", "B", "B", "B", "As", "As", "As", "As", "B", "B", "B", "B", "As", "B", "As", "B", "As", "B", "As", "B", "As", "B", "As", "B", "As", "B", "As", "B", "As", "B", "As", "B", "As", "B", "As", "B", "As", "B", "As", "B", "As", "B", "As", "B", "As", "B", "As", "B", "As", "B", "As", "B", "As", "B", "B", "B", "As", "As", "As", "As", "B", "B", "B", "As", "As", "Au", "Au", "Au", "Au", "Au", "Au", "Au", "Au", "Au", "Au", "Au", "Au", "Au", "Au", "Au", "Au", "Au", "Au", "Au", "Au", "Au", "Au", "Au", "Au", "Au", "Au", "Au", "Au", "Au", "Au"], "cartesian_positions_angstrom": [[-2.836, 7.57, -12.951], [-2.122, 3.712, -12.927], [-0.448, 6.084, -12.918], [0.038, 1.982, -12.886], [-4.504, 5.142, -12.887], [1.7, 4.378, -12.785], [-1.854, 1.899, -10.78], [-4.895, 7.04, -10.705], [-1.751, 6.816, -10.579], [-3.154, 9.244, -10.579], [-0.215, 4.216, -10.523], [-3.354, 4.264, -10.451], [-5.067, 6.026, -8.417], [1.671, 5.946, -8.422], [0.019, 0.094, -8.426], [-0.015, 4.813, -8.411], [-3.396, 4.859, -8.362], [-1.694, 5.953, -8.313], [-3.381, 8.393, -6.795], [-0.008, 3.57, -6.78], [-3.39, 3.583, -6.768], [-1.704, 2.41, -6.758], [1.694, 2.444, -6.737], [-1.698, 7.228, -6.711], [-3.387, 4.794, -5.075], [-1.695, 5.985, -5.066], [-0.002, 0.014, -5.087], [-5.073, 5.99, -5.082], [-0.009, 4.789, -5.085], [-1.697, 1.195, -5.084], [-1.692, 7.18, -3.384], [-3.384, 3.59, -3.384], [-5.077, 7.18, -3.384], [-3.384, 8.376, -3.384], [-1.692, 2.393, -3.384], [0.0, 3.59, -3.384], [-3.384, 4.786, -1.692], [-1.692, 5.983, -1.692], [-6.769, 4.786, -1.692], [-5.077, 5.983, -1.692], [0.0, 4.786, -1.692], [-1.692, 1.197, -1.692], [-1.692, 7.18, 0.0], [-3.384, 3.59, 0.0], [1.692, 2.393, 0.0], [-3.384, 8.376, 0.0], [-1.692, 2.393, 0.0], [0.0, 3.59, 0.0], [-3.384, 4.786, 1.692], [-1.692, 5.983, 1.692], [0.0, 0.0, 1.692], [-5.077, 5.983, 1.692], [0.0, 4.786, 1.692], [1.692, 5.983, 1.692], [-1.692, 7.18, 3.384], [-3.384, 3.59, 3.384], [-5.077, 7.18, 3.384], [-3.384, 8.376, 3.384], [-1.692, 2.393, 3.384], [0.0, 3.59, 3.384], [-3.386, 4.796, 5.091], [-1.688, 5.989, 5.087], [-0.007, -0.001, 5.09], [-5.08, 5.98, 5.089], [-0.0, 4.792, 5.079], [-1.692, 1.198, 5.071], [-1.694, 2.441, 6.718], [-1.687, 7.222, 6.749], [1.683, 2.408, 6.767], [-0.002, 3.584, 6.779], [-3.391, 8.353, 6.793], [-3.38, 3.602, 6.803], [1.695, 5.963, 8.335], [-0.004, 4.859, 8.376], [-0.015, 0.026, 8.423], [-3.366, 4.87, 8.437], [-5.096, 5.943, 8.439], [-1.683, 6.016, 8.44], [0.048, 4.276, 10.476], [-3.635, 8.999, 10.544], [-3.227, 4.447, 10.603], [-1.754, 2.066, 10.596], [-1.563, 7.018, 10.735], [-5.257, 6.664, 10.808], [-5.116, 4.34, 12.839], [-1.183, 5.081, 12.908], [-0.501, 1.262, 12.955], [-3.389, 6.736, 12.939], [1.214, 3.672, 12.976], [-2.902, 2.724, 12.983], [-3.646, 8.787, 15.092], [-1.442, 7.139, 15.08], [0.849, 5.58, 15.078], [-5.347, 6.372, 15.081], [-3.138, 4.75, 15.085], [-0.847, 3.197, 15.068], [-3.402, 6.766, 17.212], [-1.135, 5.18, 17.224], [1.121, 3.59, 17.218], [-5.094, 4.362, 17.234], [-2.83, 2.79, 17.211], [-0.564, 1.205, 17.212], [-3.113, 4.795, 19.352], [-0.848, 3.194, 19.352], [-5.398, 6.362, 19.349], [-1.425, 7.178, 19.359], [0.864, 5.608, 19.344], [-3.715, 8.753, 19.346]]}}], "notes_on_the_results": {"notes": ["in cell 1 the two interfaces together are rich in the semiconductor's anions, as the search could choose among a face's endings and add atoms; a real contact with fewer to draw on could have another barrier"]}, "run_times": ["structure search with the learned potential PET-MAD, 2 runs (99 to 108 atoms): 463 to 588 s each on 16 vCPUs (AMD EPYC).", "r²SCAN relaxation in our DFT code, 2 runs (99 to 108 atoms): 62 to 80 s each on 16 vCPUs (AMD EPYC).", "r²SCAN single point in our DFT code (99 atoms): 165 s on 16 vCPUs (AMD EPYC).", "r²SCAN single point in our DFT code (108 atoms): 116 s on 16 vCPUs (AMD EPYC)."]}